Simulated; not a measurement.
{"material": "YCu₅ on InGaAs₂(001)", "family": "metallic compounds on III–V and II–VI semiconductors", "design": {"semiconductor": "InGaAs2", "face": "(001)", "contact": "YCu5"}, "name": "YCu₅ on InGaAs₂(001)", "semiconductor": "InGaAs2", "semiconductor_face": "(001)", "contact": "YCu5", "contact_structure": "relaxed from COD 2106139", "contact_space_group": "P6/mmm", "spin": "none, so any magnetic order is left out", "terminating_element": null, "segregated_element": null, "method": "Periodic cells of alternating semiconductor and contact, each with two interfaces and its own orientation of the contact, which takes the strain. The learned potential PET-MAD chose each cell's endings and arrangement. Our DFT code then relaxed all but the semiconductor's middle in r²SCAN (PAW, 480 eV). A barrier joins r²SCAN's Fermi level to the bulk's HSE06 band edges through the electrostatic potential in that middle, with spin–orbit coupling in the valence edge. It and the interface energy are means of the cell's two interfaces. The interface energy is against the bulk semiconductor and the strained contact, whose strain energy is the learned potential's, at the chemical potentials given, which are in the middle of any range that is left free, and against the pure element for any added atoms. That with no reservoir has each cell at the potentials that favour it least, of those that the two crystals allow with the difference between the two mixed elements held as given. A relaxation has settled once its forces are under 0.12 eV/Å and the next step promises under 0.03 eV, or once they are under 0.35 eV/Å and two steps have gained under 0.03 eV.", "check_against_measurements": {"summary": "This method failed its comparison with measurements on such contacts. Against 47 published barriers of cleanly laid contacts on III–V crystals, nearly all pure metals and two on an antimony-covered face, it was 0.30 eV off (root mean square), and 0.19 eV too low on average. The difference between two contacts on one crystal was 0.22 eV off, which is worse than the 0.17 eV of predicting none, though the difference between two semiconductors under one metal did beat that. These compounds, the ordered alloys and interface energies are unchecked. So these values are this method's, and aren't known to be a real contact's.", "properties": {}}, "notes": ["arsenic's chemical potential is against its layers as r²SCAN relaxed them, which lie much further apart than in grey arsenic", "every interface is clean and at 0 K; the search lets the outer 3 to 4 Å of each crystal mix, which for a reactive metal can take up most or all of the contact, as that may be only 11 Å thick", "the search is short and can miss the lowest arrangement, and the barriers have no image lowering or band bending", "the k-mesh is shifted to leave out the zone's centre, so states at a band's very edge aren't sampled; a negative barrier means that the Fermi level lies in the band, and its size is rough", "VASP supplied the band edges' small steps from the k-mesh to the true extrema, and the spin–orbit shift", "the two mixed elements' chemical potentials differ as the energies of formation of InAs and GaAs do, or as nearly as the contact allows", "InGaAs₂ is an ordered crystal, which stands for the alloy with equal parts"], "caution": "Some of these results are doubtful; see the notes after them.", "electron_barrier_eV": -0.44, "hole_barrier_eV": 0.95, "hse06_band_gap_eV": 0.52, "interface_energy_J_per_m2": -0.09, "interface_energy_with_no_reservoir_J_per_m2": 0.42, "values_are": "means over the cells", "cells_without_a_result": 0, "barrier_standard_error_eV": 0.1, "barrier_standard_error_is": "from the 0.14 eV by which such a contact's cells usually scatter", "chemical_potentials_against_the_elements_eV": {"In": -0.36, "Ga": -0.49, "As": -0.36, "Y": -0.6, "Cu": -0.12}, "cells": [{"contact_face": "(11-20)", "contact_strains_percent": [2.9, -4.0], "area_angstrom2": 69.0, "formula": "As36Cu51Ga16In16Y16", "electron_barrier_eV": -0.52, "hole_barrier_eV": 1.04, "interface_energy_J_per_m2": -0.19, "rough_electron_barriers_at_the_semiconductors_upper_and_lower_faces_from_the_field_in_its_middle_eV": [-0.67, -0.37], "depth_of_the_deepest_atom_whose_bonding_differs_from_the_bulks_angstrom": 4.1, "k_mesh": [4, 4, 1], "largest_force_eV_per_angstrom": 0.059, "relaxation_settled": true, "thickest_mixed_layer_angstrom": 2.7, "contact_atoms": 67, "contact_atoms_over_3.6_angstrom_from_the_semiconductors": 44, "structure_from_the_learned_potential": {"lattice_angstrom": [[8.308, 0.0, 0.0], [0.0, 8.308, 0.0], [0.273, -1.85, 40.033]], "species": ["Y", "Cu", "Cu", "Cu", "Y", "Cu", "Cu", "Cu", "Cu", "Cu", "Cu", "Cu", "Cu", "Cu", "Cu", "Cu", "Y", "Y", "As", "As", "As", "As", "Y", "Y", "In", "In", "In", "In", "As", "As", "As", "As", "Ga", "Ga", "Ga", "Ga", "As", "As", "As", "As", "In", "In", "In", "In", "As", "As", "As", "As", "Ga", "Ga", "Ga", "Ga", "As", "As", "As", "As", "In", "In", "In", "In", "As", "As", "As", "As", "Ga", "Ga", "Ga", "Ga", "As", "As", "As", "As", "In", "In", "In", "In", "As", "As", "As", "As", "Y", "Ga", "Ga", "Ga", "Ga", "As", "As", "As", "As", "Y", "Y", "Y", "Cu", "Cu", "Cu", "Cu", "Cu", "Cu", "Cu", "Cu", "Cu", "Cu", "Cu", "Cu", "Cu", "Y", "Y", "Cu", "Cu", "Cu", "Cu", "Y", "Y", "Cu", "Cu", "Cu", "Cu", "Cu", "Cu", "Cu", "Cu", "Cu", "Cu", "Y", "Y", "Cu", "Cu", "Cu", "Cu", "Cu", "Cu", "Cu", "Cu", "Cu", "Cu"], "cartesian_positions_angstrom": [[4.148, -0.16, -16.553], [6.278, 3.977, -16.376], [2.113, 3.972, -16.378], [0.031, 5.297, -16.368], [0.049, 8.1, -16.403], [0.036, 2.634, -16.267], [4.198, 5.298, -16.254], [4.211, 2.661, -16.225], [2.132, 1.833, -15.224], [6.281, 6.148, -15.223], [2.091, 6.103, -15.231], [6.289, 1.802, -15.181], [4.199, 6.843, -14.081], [4.226, 1.101, -14.031], [0.071, 1.338, -13.979], [2.064, -0.192, -13.918], [8.301, 4.215, -13.686], [4.194, 3.948, -13.561], [6.193, 6.128, -12.774], [6.285, 1.691, -12.672], [2.116, 6.021, -12.674], [2.122, 1.903, -12.58], [8.284, 7.849, -11.745], [4.176, 8.098, -11.5], [6.216, 5.439, -10.162], [6.263, 2.676, -10.176], [2.094, 5.454, -10.051], [2.066, 2.686, -10.043], [8.281, 6.359, -8.788], [4.194, 1.96, -8.715], [4.183, 6.317, -8.729], [8.285, 2.035, -8.652], [-0.004, 0.014, -7.256], [8.306, 4.181, -7.318], [4.166, -0.002, -7.235], [4.169, 4.134, -7.325], [6.24, 8.3, -5.913], [6.236, 4.165, -5.954], [2.077, -0.008, -5.928], [2.085, 4.163, -5.968], [6.231, 6.231, -4.323], [6.231, 2.077, -4.323], [2.077, 6.231, -4.323], [2.077, 2.077, -4.323], [0.0, 6.231, -2.726], [8.308, 2.077, -2.726], [4.154, 6.231, -2.726], [4.154, 2.077, -2.726], [0.0, 0.0, -1.363], [8.308, 4.154, -1.363], [4.154, 0.0, -1.363], [4.154, 4.154, -1.363], [6.231, 8.308, 0.0], [6.231, 4.154, 0.0], [2.077, 0.0, 0.0], [2.077, 4.154, 0.0], [6.231, 6.231, 1.597], [6.231, 2.077, 1.597], [2.077, 6.231, 1.597], [2.077, 2.077, 1.597], [0.0, 6.231, 3.195], [8.308, 2.077, 3.195], [4.154, 6.231, 3.195], [4.154, 2.077, 3.195], [0.0, 0.0, 4.557], [8.308, 4.154, 4.557], [4.154, 0.0, 4.557], [4.154, 4.154, 4.557], [6.23, 8.293, 5.956], [6.23, 4.048, 5.983], [2.078, 0.011, 6.03], [2.077, 4.166, 5.866], [2.161, 2.227, 7.514], [6.242, 6.167, 7.474], [2.015, 6.11, 7.512], [6.186, 1.987, 7.67], [4.151, 6.363, 9.177], [0.055, 2.216, 9.265], [8.26, 6.401, 9.257], [4.089, 2.128, 9.409], [2.067, -0.003, 9.776], [6.064, 8.253, 9.887], [4.118, 4.36, 10.529], [0.037, 4.344, 10.599], [8.288, 1.606, 11.746], [6.18, 4.23, 12.166], [2.146, 4.387, 12.21], [6.126, 8.271, 12.439], [2.08, 8.131, 12.483], [3.9, 2.028, 12.619], [8.265, 6.273, 13.212], [4.22, 6.268, 13.374], [0.447, 3.302, 13.604], [6.616, 2.151, 13.521], [0.365, 0.795, 13.91], [6.513, 4.172, 14.742], [2.497, 4.009, 14.748], [2.514, 0.25, 14.851], [6.488, 0.146, 14.874], [0.33, 4.967, 15.81], [0.321, 7.619, 15.932], [2.394, 6.277, 15.966], [4.46, 4.937, 15.956], [6.534, 6.28, 15.986], [4.463, 7.618, 16.008], [4.51, 2.132, 16.137], [0.258, 2.185, 16.238], [2.377, 0.052, 17.295], [6.535, 0.024, 17.338], [2.373, 4.196, 17.256], [6.539, 4.222, 17.286], [0.311, 6.261, 18.459], [4.452, 6.271, 18.502], [0.307, 0.74, 18.651], [4.458, 0.774, 18.64], [0.308, 3.495, 18.68], [4.459, 3.474, 18.627], [2.382, 2.128, 18.592], [6.54, 2.128, 18.595], [2.385, 4.218, 19.813], [6.536, 4.208, 19.833], [2.378, 0.032, 19.821], [6.545, 0.052, 19.854], [0.3, 2.099, 21.168], [4.461, 2.122, 21.196], [0.306, 4.927, 21.054], [4.46, 4.907, 21.02], [0.308, 7.603, 21.068], [4.462, 7.648, 21.01], [2.384, 6.277, 21.092], [6.534, 6.28, 21.091], [2.385, 0.072, 22.336], [6.539, 0.044, 22.378], [2.384, 4.181, 22.336], [6.536, 4.209, 22.364]]}, "structure_relaxed_in_r2scan": {"lattice_angstrom": [[8.308, 0.0, 0.0], [0.0, 8.308, 0.0], [0.266, -1.85, 40.075]], "species": ["Y", "Cu", "Cu", "Cu", "Y", "Cu", "Cu", "Cu", "Cu", "Cu", "Cu", "Cu", "Cu", "Cu", "Cu", "Cu", "Y", "Y", "As", "As", "As", "As", "Y", "Y", "In", "In", "In", "In", "As", "As", "As", "As", "Ga", "Ga", "Ga", "Ga", "As", "As", "As", "As", "In", "In", "In", "In", "As", "As", "As", "As", "Ga", "Ga", "Ga", "Ga", "As", "As", "As", "As", "In", "In", "In", "In", "As", "As", "As", "As", "Ga", "Ga", "Ga", "Ga", "As", "As", "As", "As", "In", "In", "In", "In", "As", "As", "As", "As", "Y", "Ga", "Ga", "Ga", "Ga", "As", "As", "As", "As", "Y", "Y", "Y", "Cu", "Cu", "Cu", "Cu", "Cu", "Cu", "Cu", "Cu", "Cu", "Cu", "Cu", "Cu", "Cu", "Y", "Y", "Cu", "Cu", "Cu", "Cu", "Y", "Y", "Cu", "Cu", "Cu", "Cu", "Cu", "Cu", "Cu", "Cu", "Cu", "Cu", "Y", "Y", "Cu", "Cu", "Cu", "Cu", "Cu", "Cu", "Cu", "Cu", "Cu", "Cu"], "cartesian_positions_angstrom": [[4.134, -0.154, -16.59], [6.28, 3.982, -16.428], [2.111, 3.978, -16.442], [0.037, 5.313, -16.433], [0.054, 8.103, -16.436], [0.042, 2.629, -16.329], [4.194, 5.318, -16.328], [4.212, 2.658, -16.311], [2.139, 1.858, -15.266], [6.287, 6.12, -15.249], [2.089, 6.089, -15.254], [6.286, 1.829, -15.227], [4.21, 6.852, -14.13], [4.223, 1.107, -14.078], [0.079, 1.377, -14.025], [2.067, -0.183, -13.942], [8.31, 4.244, -13.766], [4.222, 3.97, -13.682], [6.211, 6.168, -12.779], [6.274, 1.689, -12.72], [2.116, 6.053, -12.664], [2.128, 1.904, -12.604], [8.291, 7.921, -11.795], [4.167, 8.076, -11.552], [6.226, 5.402, -10.193], [6.245, 2.611, -10.2], [2.074, 5.425, -10.065], [2.061, 2.629, -10.051], [8.272, 6.311, -8.731], [4.186, 1.994, -8.638], [4.183, 6.307, -8.722], [8.27, 2.033, -8.607], [-0.012, -0.005, -7.252], [8.298, 4.178, -7.3], [4.162, -0.012, -7.233], [4.169, 4.154, -7.312], [6.234, 8.299, -5.887], [6.231, 4.165, -5.92], [2.071, -0.01, -5.903], [2.082, 4.163, -5.938], [6.231, 6.231, -4.323], [6.231, 2.077, -4.323], [2.077, 6.231, -4.323], [2.077, 2.077, -4.323], [0.0, 6.231, -2.726], [8.308, 2.077, -2.726], [4.154, 6.231, -2.726], [4.154, 2.077, -2.726], [0.0, 0.0, -1.363], [8.308, 4.154, -1.363], [4.154, 0.0, -1.363], [4.154, 4.154, -1.363], [6.231, 8.308, 0.0], [6.231, 4.154, 0.0], [2.077, 0.0, 0.0], [2.077, 4.154, 0.0], [6.231, 6.231, 1.597], [6.231, 2.077, 1.597], [2.077, 6.231, 1.597], [2.077, 2.077, 1.597], [0.0, 6.231, 3.195], [8.308, 2.077, 3.195], [4.154, 6.231, 3.195], [4.154, 2.077, 3.195], [0.0, 0.0, 4.557], [8.308, 4.154, 4.557], [4.154, 0.0, 4.557], [4.154, 4.154, 4.557], [6.223, 8.304, 5.926], [6.223, 4.018, 5.959], [2.076, 0.023, 5.971], [2.08, 4.157, 5.839], [2.142, 2.227, 7.52], [6.23, 6.154, 7.442], [2.032, 6.124, 7.468], [6.182, 1.962, 7.735], [4.154, 6.39, 9.121], [0.061, 2.256, 9.272], [8.261, 6.408, 9.154], [4.069, 2.172, 9.42], [2.05, 0.025, 9.786], [6.115, 8.266, 9.869], [4.111, 4.409, 10.536], [0.043, 4.396, 10.59], [8.352, 1.602, 11.778], [6.206, 4.262, 12.171], [2.145, 4.392, 12.237], [6.131, 8.252, 12.4], [2.098, 8.091, 12.456], [3.908, 2.01, 12.615], [8.279, 6.273, 13.316], [4.237, 6.276, 13.483], [0.464, 3.298, 13.666], [6.62, 2.146, 13.477], [0.404, 0.784, 13.952], [6.522, 4.156, 14.744], [2.518, 4.022, 14.755], [2.569, 0.248, 14.819], [6.49, 0.152, 14.856], [0.336, 4.952, 15.867], [0.321, 7.617, 15.973], [2.389, 6.278, 15.969], [4.469, 4.928, 16.026], [6.527, 6.28, 15.97], [4.466, 7.621, 16.067], [4.502, 2.129, 16.13], [0.206, 2.175, 16.268], [2.376, 0.052, 17.287], [6.533, 0.021, 17.336], [2.374, 4.195, 17.265], [6.544, 4.232, 17.303], [0.331, 6.272, 18.505], [4.455, 6.275, 18.548], [0.309, 0.726, 18.639], [4.453, 0.763, 18.622], [0.31, 3.522, 18.672], [4.458, 3.49, 18.6], [2.378, 2.13, 18.594], [6.544, 2.132, 18.614], [2.39, 4.224, 19.813], [6.531, 4.217, 19.841], [2.376, 0.033, 19.813], [6.543, 0.037, 19.839], [0.296, 2.096, 21.143], [4.464, 2.129, 21.156], [0.306, 4.911, 21.076], [4.461, 4.896, 21.049], [0.304, 7.616, 21.093], [4.464, 7.672, 21.032], [2.388, 6.28, 21.095], [6.534, 6.282, 21.116], [2.383, 0.083, 22.321], [6.537, 0.052, 22.376], [2.38, 4.181, 22.33], [6.533, 4.213, 22.372]]}}, {"contact_face": "(0001)", "contact_strains_percent": [-0.2, -4.0], "area_angstrom2": 103.5, "formula": "As54Cu80Ga24In24Y22", "electron_barrier_eV": -0.35, "hole_barrier_eV": 0.87, "interface_energy_J_per_m2": 0.01, "k_mesh": [4, 2, 1], "largest_force_eV_per_angstrom": 0.035, "relaxation_settled": true, "thickest_mixed_layer_angstrom": 3.4, "contact_atoms": 102, "contact_atoms_over_3.6_angstrom_from_the_semiconductors": 62, "structure_from_the_learned_potential": {"lattice_angstrom": [[-8.308, 0.0, 0.0], [-4.154, -12.462, 0.0], [-4.161, -4.318, 39.605]], "species": ["Cu", "Cu", "Cu", "Cu", "Cu", "Cu", "Cu", "Cu", "Cu", "Cu", "Cu", "Cu", "Cu", "Cu", "Cu", "Cu", "Cu", "Y", "Cu", "Cu", "Cu", "Y", "As", "Cu", "Y", "Cu", "Cu", "Cu", "As", "As", "Y", "Y", "As", "As", "As", "In", "In", "In", "In", "In", "In", "Y", "As", "As", "As", "As", "As", "As", "Ga", "Ga", "Ga", "Ga", "Ga", "Ga", "As", "As", "As", "As", "As", "As", "In", "In", "In", "In", "In", "In", "As", "As", "As", "As", "As", "As", "Ga", "Ga", "Ga", "Ga", "Ga", "Ga", "As", "As", "As", "As", "As", "As", "In", "In", "In", "In", "In", "In", "As", "As", "As", "As", "As", "As", "Ga", "Ga", "Ga", "Ga", "Ga", "Ga", "As", "As", "As", "As", "As", "As", "In", "In", "In", "In", "In", "In", "As", "As", "As", "As", "As", "As", "Ga", "Ga", "Ga", "Ga", "Ga", "Ga", "Y", "As", "As", "As", "As", "Y", "Cu", "Cu", "Y", "Cu", "Cu", "Y", "As", "Cu", "As", "Cu", "Y", "Y", "Cu", "Cu", "Cu", "Cu", "Cu", "Cu", "Cu", "Cu", "Cu", "Cu", "Cu", "Cu", "Cu", "Cu", "Cu", "Y", "Y", "Y", "Y", "Y", "Cu", "Cu", "Cu", "Cu", "Cu", "Cu", "Cu", "Cu", "Cu", "Cu", "Cu", "Cu", "Cu", "Cu", "Cu", "Cu", "Cu", "Cu", "Cu", "Cu", "Cu", "Cu", "Cu", "Cu", "Cu", "Y", "Y", "Y", "Y", "Y", "Cu", "Cu", "Cu", "Cu", "Cu", "Cu", "Cu", "Cu", "Cu", "Cu"], "cartesian_positions_angstrom": [[-1.978, -3.014, -15.845], [-6.145, -3.056, -15.888], [-10.3, -10.543, -15.847], [-2.016, -0.532, -15.839], [-6.162, -0.562, -15.852], [-8.216, -4.299, -15.851], [-1.933, -5.553, -15.732], [-6.152, -5.574, -15.753], [-8.209, -9.294, -15.669], [-10.238, -8.034, -15.611], [-6.095, -8.068, -15.783], [-4.073, -11.786, -15.763], [-4.088, -1.764, -15.692], [-4.013, -6.807, -15.616], [-6.13, -10.516, -15.533], [-8.215, -1.839, -14.888], [-8.127, -6.837, -14.805], [-4.156, -4.255, -14.029], [-2.563, -1.769, -13.754], [-5.756, -1.862, -13.771], [-7.008, -4.163, -13.792], [-3.838, -9.393, -13.727], [-1.231, -4.093, -13.651], [-5.584, -6.816, -13.718], [-8.34, -11.633, -13.765], [-5.339, -12.095, -13.678], [-2.503, -6.642, -13.492], [-6.927, -8.948, -13.579], [-11.208, -12.236, -13.524], [-9.351, -8.635, -12.938], [-8.325, -2.008, -11.993], [-7.988, -6.267, -12.019], [-5.461, -8.159, -11.641], [-2.471, -0.3, -11.721], [-5.93, -3.987, -11.646], [-2.643, -5.13, -11.137], [-10.564, -11.4, -10.777], [-6.318, -10.402, -10.329], [-2.383, -2.499, -10.034], [-6.0, -1.723, -10.032], [-5.901, -6.148, -9.775], [-10.687, -8.274, -10.224], [-8.452, -6.325, -8.97], [-4.13, -10.372, -8.811], [-8.54, -10.304, -8.902], [-8.353, -2.094, -8.764], [-3.712, -6.227, -8.509], [-4.174, -2.036, -8.298], [-8.293, -8.328, -7.398], [-8.342, -4.209, -7.447], [-4.148, -8.374, -7.222], [-4.12, -4.187, -7.079], [-4.188, 0.212, -7.25], [-0.016, 0.025, -7.36], [-10.336, -8.319, -5.935], [-1.989, -4.159, -5.893], [-6.26, -8.311, -5.956], [-6.301, -4.202, -5.951], [-6.276, 0.019, -5.936], [-2.077, 0.047, -5.95], [-10.385, -10.385, -4.323], [-2.077, -6.231, -4.323], [-6.231, -10.385, -4.323], [-6.231, -6.231, -4.323], [-6.231, -2.077, -4.323], [-2.077, -2.077, -4.323], [-8.308, -10.385, -2.726], [-8.308, -6.231, -2.726], [-4.154, -10.385, -2.726], [-4.154, -6.231, -2.726], [-4.154, -2.077, -2.726], [-8.308, -2.077, -2.726], [-8.308, -8.308, -1.363], [-8.308, -4.154, -1.363], [-4.154, -8.308, -1.363], [-4.154, -4.154, -1.363], [-4.154, 0.0, -1.363], [0.0, 0.0, -1.363], [-10.385, -8.308, 0.0], [-2.077, -4.154, 0.0], [-6.231, -8.308, 0.0], [-6.231, -4.154, 0.0], [-6.231, 0.0, 0.0], [-2.077, 0.0, 0.0], [-10.385, -10.385, 1.597], [-2.077, -6.231, 1.597], [-6.231, -10.385, 1.597], [-6.231, -6.231, 1.597], [-6.231, -2.077, 1.597], [-2.077, -2.077, 1.597], [-8.308, -10.385, 3.195], [-8.308, -6.231, 3.195], [-4.154, -10.385, 3.195], [-4.154, -6.231, 3.195], [-4.154, -2.077, 3.195], [-8.308, -2.077, 3.195], [-8.308, -8.308, 4.557], [-8.308, -4.154, 4.557], [-4.154, -8.308, 4.557], [-4.154, -4.154, 4.557], [-4.154, 0.0, 4.557], [0.0, 0.0, 4.557], [-10.378, -8.395, 5.906], [-2.076, -4.22, 5.956], [-6.236, -8.341, 5.915], [-6.223, -4.141, 5.921], [-6.232, 0.083, 6.001], [-2.088, 0.068, 5.971], [-2.074, -2.078, 7.41], [-6.157, -6.24, 7.445], [-10.39, -6.361, 7.486], [-6.204, -2.049, 7.467], [-6.319, -10.332, 7.629], [-10.346, -10.323, 7.699], [-8.258, -6.29, 8.993], [-4.133, -6.528, 9.084], [-4.221, -10.223, 9.245], [-8.31, -10.141, 9.375], [-8.348, -2.051, 9.189], [-4.076, -2.187, 9.207], [-5.266, -8.308, 10.601], [-8.153, -12.343, 10.345], [-4.01, -4.528, 10.388], [-8.417, -4.352, 10.376], [-4.294, -12.297, 10.46], [-7.67, -7.42, 11.165], [-6.225, -2.252, 11.038], [-6.155, -4.953, 11.784], [-2.02, -4.778, 11.869], [-10.222, -12.077, 11.922], [-6.271, -12.19, 11.993], [-8.168, -9.805, 12.899], [-9.288, -6.722, 13.082], [-6.925, -6.467, 13.526], [-4.027, -10.969, 13.596], [-5.392, -3.449, 13.583], [-1.2, -1.248, 13.591], [-3.952, -6.19, 13.616], [-5.67, -8.569, 13.541], [-6.921, -1.248, 13.611], [-10.632, -8.609, 13.556], [-2.8, -3.404, 13.615], [-8.261, -3.856, 13.745], [-4.082, -0.892, 13.86], [-4.041, -8.645, 15.564], [-8.241, -6.115, 15.552], [-8.224, -1.099, 15.64], [-6.122, -4.906, 15.602], [-4.077, -3.612, 15.634], [-10.317, -12.315, 15.68], [-2.018, -4.864, 15.674], [-6.114, -12.318, 15.671], [-1.99, -2.353, 15.665], [-6.162, -9.881, 15.617], [-6.164, -2.378, 15.666], [-10.227, -9.87, 15.62], [-8.205, -11.134, 15.66], [-10.29, -7.326, 15.613], [-6.124, -7.355, 15.684], [-8.197, -8.616, 17.675], [-4.057, -6.125, 17.622], [-8.23, -3.639, 17.684], [-4.075, -1.114, 17.746], [-4.047, -11.098, 17.624], [-6.862, -6.122, 17.662], [-2.721, -3.58, 17.705], [-6.88, -1.152, 17.722], [-6.832, -11.09, 17.705], [-10.994, -8.614, 17.653], [-9.566, -6.156, 17.647], [-5.438, -3.624, 17.685], [-1.265, -1.14, 17.732], [-9.575, -11.072, 17.708], [-5.407, -8.625, 17.663], [-10.292, -7.369, 19.708], [-6.158, -4.864, 19.73], [-1.989, -2.366, 19.783], [-10.284, -12.353, 19.761], [-6.132, -9.866, 19.735], [-6.146, -7.369, 19.708], [-1.99, -4.872, 19.686], [-6.151, -2.379, 19.759], [-6.13, -12.344, 19.777], [-10.278, -9.862, 19.735], [-8.222, -6.114, 19.703], [-4.082, -3.621, 19.731], [-8.214, -1.128, 19.794], [-8.199, -11.112, 19.769], [-4.057, -8.619, 19.699], [-8.213, -8.614, 21.778], [-4.093, -6.131, 21.694], [-8.239, -3.606, 21.858], [-4.041, -1.135, 21.895], [-4.028, -11.093, 21.754], [-6.902, -6.114, 21.766], [-2.737, -3.662, 21.745], [-6.827, -1.168, 21.842], [-6.833, -11.103, 21.866], [-10.997, -8.625, 21.74], [-9.572, -6.103, 21.745], [-5.445, -3.578, 21.805], [-1.249, -1.074, 21.858], [-9.528, -11.107, 21.826], [-5.441, -8.629, 21.744]]}, "structure_relaxed_in_r2scan": {"lattice_angstrom": [[-8.308, 0.0, 0.0], [-4.154, -12.462, 0.0], [-4.194, -4.33, 39.691]], "species": ["Cu", "Cu", "Cu", "Cu", "Cu", "Cu", "Cu", "Cu", "Cu", "Cu", "Cu", "Cu", "Cu", "Cu", "Cu", "Cu", "Cu", "Y", "Cu", "Cu", "Cu", "Y", "As", "Cu", "Y", "Cu", "Cu", "Cu", "As", "As", "Y", "Y", "As", "As", "As", "In", "In", "In", "In", "In", "In", "Y", "As", "As", "As", "As", "As", "As", "Ga", "Ga", "Ga", "Ga", "Ga", "Ga", "As", "As", "As", "As", "As", "As", "In", "In", "In", "In", "In", "In", "As", "As", "As", "As", "As", "As", "Ga", "Ga", "Ga", "Ga", "Ga", "Ga", "As", "As", "As", "As", "As", "As", "In", "In", "In", "In", "In", "In", "As", "As", "As", "As", "As", "As", "Ga", "Ga", "Ga", "Ga", "Ga", "Ga", "As", "As", "As", "As", "As", "As", "In", "In", "In", "In", "In", "In", "As", "As", "As", "As", "As", "As", "Ga", "Ga", "Ga", "Ga", "Ga", "Ga", "Y", "As", "As", "As", "As", "Y", "Cu", "Cu", "Y", "Cu", "Cu", "Y", "As", "Cu", "As", "Cu", "Y", "Y", "Cu", "Cu", "Cu", "Cu", "Cu", "Cu", "Cu", "Cu", "Cu", "Cu", "Cu", "Cu", "Cu", "Cu", "Cu", "Y", "Y", "Y", "Y", "Y", "Cu", "Cu", "Cu", "Cu", "Cu", "Cu", "Cu", "Cu", "Cu", "Cu", "Cu", "Cu", "Cu", "Cu", "Cu", "Cu", "Cu", "Cu", "Cu", "Cu", "Cu", "Cu", "Cu", "Cu", "Cu", "Y", "Y", "Y", "Y", "Y", "Cu", "Cu", "Cu", "Cu", "Cu", "Cu", "Cu", "Cu", "Cu", "Cu"], "cartesian_positions_angstrom": [[-1.947, -3.021, -15.896], [-6.11, -3.061, -15.95], [-10.266, -10.524, -15.954], [-1.968, -0.547, -15.908], [-6.122, -0.541, -15.939], [-8.181, -4.291, -15.867], [-1.878, -5.577, -15.756], [-6.117, -5.565, -15.812], [-8.163, -9.298, -15.788], [-10.206, -8.042, -15.683], [-6.065, -8.068, -15.843], [-4.044, -11.781, -15.835], [-4.051, -1.766, -15.782], [-3.981, -6.83, -15.648], [-6.109, -10.516, -15.569], [-8.158, -1.84, -14.955], [-8.089, -6.841, -14.872], [-4.094, -4.289, -14.107], [-2.612, -1.743, -13.783], [-5.653, -1.859, -13.852], [-6.935, -4.149, -13.804], [-3.817, -9.432, -13.784], [-1.169, -3.997, -13.651], [-5.608, -6.794, -13.74], [-8.342, -11.581, -13.838], [-5.328, -12.108, -13.735], [-2.495, -6.709, -13.504], [-6.955, -8.892, -13.622], [-11.189, -12.3, -13.61], [-9.34, -8.672, -12.867], [-8.262, -1.949, -12.017], [-8.118, -6.188, -12.053], [-5.456, -8.226, -11.674], [-2.45, -0.254, -11.756], [-5.839, -4.044, -11.668], [-2.841, -5.116, -11.123], [-10.604, -11.399, -10.863], [-6.306, -10.405, -10.255], [-2.353, -2.483, -10.076], [-5.957, -1.738, -10.063], [-5.984, -6.226, -9.842], [-10.74, -8.334, -10.266], [-8.524, -6.339, -8.945], [-4.115, -10.366, -8.719], [-8.568, -10.309, -8.848], [-8.329, -2.1, -8.754], [-3.806, -6.25, -8.52], [-4.143, -2.034, -8.302], [-8.31, -8.328, -7.388], [-8.361, -4.224, -7.466], [-4.178, -8.386, -7.19], [-4.146, -4.2, -7.105], [-4.184, 0.202, -7.249], [-0.012, 0.009, -7.348], [-10.351, -8.316, -5.917], [-2.01, -4.164, -5.897], [-6.286, -8.301, -5.92], [-6.32, -4.193, -5.95], [-6.27, 0.014, -5.918], [-2.073, 0.034, -5.936], [-10.385, -10.385, -4.323], [-2.077, -6.231, -4.323], [-6.231, -10.385, -4.323], [-6.231, -6.231, -4.323], [-6.231, -2.077, -4.323], [-2.077, -2.077, -4.323], [-8.308, -10.385, -2.726], [-8.308, -6.231, -2.726], [-4.154, -10.385, -2.726], [-4.154, -6.231, -2.726], [-4.154, -2.077, -2.726], [-8.308, -2.077, -2.726], [-8.308, -8.308, -1.363], [-8.308, -4.154, -1.363], [-4.154, -8.308, -1.363], [-4.154, -4.154, -1.363], [-4.154, 0.0, -1.363], [0.0, 0.0, -1.363], [-10.385, -8.308, 0.0], [-2.077, -4.154, 0.0], [-6.231, -8.308, 0.0], [-6.231, -4.154, 0.0], [-6.231, 0.0, 0.0], [-2.077, 0.0, 0.0], [-10.385, -10.385, 1.597], [-2.077, -6.231, 1.597], [-6.231, -10.385, 1.597], [-6.231, -6.231, 1.597], [-6.231, -2.077, 1.597], [-2.077, -2.077, 1.597], [-8.308, -10.385, 3.195], [-8.308, -6.231, 3.195], [-4.154, -10.385, 3.195], [-4.154, -6.231, 3.195], [-4.154, -2.077, 3.195], [-8.308, -2.077, 3.195], [-8.308, -8.308, 4.557], [-8.308, -4.154, 4.557], [-4.154, -8.308, 4.557], [-4.154, -4.154, 4.557], [-4.154, 0.0, 4.557], [0.0, 0.0, 4.557], [-10.364, -8.355, 5.903], [-2.077, -4.225, 5.93], [-6.253, -8.304, 5.921], [-6.225, -4.135, 5.901], [-6.222, 0.09, 5.946], [-2.096, 0.069, 5.935], [-2.092, -2.08, 7.4], [-6.207, -6.196, 7.498], [-10.344, -6.334, 7.541], [-6.216, -2.027, 7.446], [-6.299, -10.34, 7.605], [-10.336, -10.328, 7.656], [-8.274, -5.993, 9.1], [-4.146, -6.587, 9.04], [-4.192, -10.161, 9.176], [-8.305, -10.207, 9.327], [-8.346, -1.907, 9.053], [-4.11, -2.232, 9.143], [-5.352, -8.332, 10.598], [-8.186, -12.439, 10.276], [-4.043, -4.619, 10.383], [-8.546, -4.037, 10.567], [-4.243, -12.249, 10.353], [-7.735, -7.288, 11.15], [-6.259, -2.388, 11.031], [-5.959, -5.071, 11.93], [-2.146, -4.856, 11.911], [-10.262, -12.148, 11.843], [-6.24, -12.255, 11.888], [-8.119, -9.833, 12.617], [-9.328, -6.732, 13.091], [-6.987, -6.578, 13.539], [-4.046, -10.985, 13.557], [-5.378, -3.449, 13.643], [-1.214, -1.271, 13.584], [-3.965, -6.245, 13.704], [-5.708, -8.619, 13.592], [-6.893, -1.272, 13.609], [-10.554, -8.694, 13.569], [-2.801, -3.428, 13.651], [-8.24, -3.89, 13.604], [-4.065, -0.905, 13.831], [-4.028, -8.692, 15.582], [-8.23, -6.082, 15.578], [-8.222, -1.099, 15.62], [-6.12, -4.916, 15.617], [-4.071, -3.609, 15.686], [-10.31, -12.343, 15.706], [-2.011, -4.876, 15.683], [-6.112, -12.335, 15.694], [-1.989, -2.36, 15.655], [-6.159, -9.905, 15.63], [-6.166, -2.383, 15.683], [-10.22, -9.904, 15.635], [-8.202, -11.163, 15.647], [-10.269, -7.352, 15.615], [-6.103, -7.362, 15.714], [-8.197, -8.627, 17.725], [-4.041, -6.109, 17.645], [-8.223, -3.659, 17.659], [-4.075, -1.115, 17.728], [-4.055, -11.141, 17.641], [-6.842, -6.134, 17.688], [-2.691, -3.574, 17.728], [-6.875, -1.168, 17.732], [-6.838, -11.088, 17.721], [-10.996, -8.63, 17.66], [-9.566, -6.166, 17.662], [-5.45, -3.633, 17.701], [-1.269, -1.176, 17.726], [-9.581, -11.086, 17.727], [-5.396, -8.642, 17.669], [-10.302, -7.379, 19.73], [-6.15, -4.877, 19.748], [-1.99, -2.36, 19.796], [-10.273, -12.365, 19.778], [-6.121, -9.869, 19.765], [-6.135, -7.39, 19.738], [-1.982, -4.881, 19.699], [-6.151, -2.392, 19.763], [-6.126, -12.345, 19.779], [-10.282, -9.87, 19.756], [-8.22, -6.141, 19.716], [-4.08, -3.62, 19.743], [-8.216, -1.138, 19.798], [-8.195, -11.106, 19.782], [-4.057, -8.634, 19.724], [-8.22, -8.624, 21.784], [-4.083, -6.144, 21.722], [-8.232, -3.613, 21.869], [-4.043, -1.143, 21.906], [-4.024, -11.113, 21.791], [-6.89, -6.126, 21.774], [-2.726, -3.667, 21.747], [-6.804, -1.18, 21.838], [-6.838, -11.104, 21.886], [-11.006, -8.648, 21.777], [-9.573, -6.114, 21.76], [-5.452, -3.586, 21.823], [-1.256, -1.077, 21.85], [-9.527, -11.119, 21.849], [-5.436, -8.648, 21.801]]}}], "notes_on_the_results": {"notes": ["in cells 1 and 2 the two interfaces together are rich in the semiconductor's anions, as the search could choose among a face's endings and add atoms; a real contact with fewer to draw on could have another barrier", "at electron barriers under 0.17 eV the Fermi level is inside r²SCAN's own conduction band, whose electrons may hold the barrier up", "in all of its cells the two crystals have mixed, so the interface isn't abrupt: the barrier there is that of the mixed layer found, and not of the contact's own crystal and face, and the interface energy includes the heat of that reaction, as far as this thin cell and short search let it go", "the search could add or remove atoms at the chemical potentials given, as if from a reservoir, and the interface energy includes what that gained; had the two crystals been their only source, with pure elements left over or the alloy's proportions shifted, the same cells would give 0.42 J/m², or less if those elements reacted in turn", "along (001) this ordered alloy is a stack of pure planes, and the search tried only three of each face's four endings, so which parent compound's layer meets the contact, and a surplus of up to a plane, may come from that limit or from only a slight preference", "the calculated gap is 0.2 to 0.4 eV narrower than the measured one"]}, "run_times": ["structure search with the learned potential PET-MAD, 2 runs (135 to 204 atoms): 492 to 1,854 s each on 16 vCPUs (AMD EPYC).", "r²SCAN relaxation in our DFT code (135 atoms): 201 s on 16 vCPUs (AMD EPYC).", "r²SCAN single point in our DFT code (135 atoms): 519 s on 60 vCPUs (Intel Xeon).", "r²SCAN relaxation in our DFT code (204 atoms): 380 s on 60 vCPUs (AMD EPYC).", "r²SCAN single point in our DFT code (204 atoms): 190 s on 60 vCPUs (AMD EPYC)."]}